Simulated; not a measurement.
{"formula": "Mn2SnS6", "space_group": "C2/m", "property": "effective masses", "method": {"name": "r²SCAN+rVV10 without spin–orbit coupling or phonons, as the bare bands' conductivity masses, averaged over each edge's carriers at 300 K", "program": "The DFT code and BoltzTraP2 26.3.1", "known_error": "We have no test on magnets, whose masses depend strongly on the functional."}, "notes": ["A carrier's mass is the harmonic mean over directions.", "The distance to the next band is the least at one k-point, among the states within 0.1 eV of the edge.", "The moments are held in their order, which a real crystal may have lost at 300 K. Another order, even of nearly the same energy, can halve or double a heavy mass.", "The remaining notes are on the crystal's structure and ground state.", "Without a U, the gap in r²SCAN+rVV10 of a compound with moments on an open d shell can be several times too narrow.", "r²SCAN+rVV10 can choose the wrong magnetic order, or give one to a crystal that really has none."], "caution": "The crystal's structure or ground state is in some doubt; see the notes after the results.", "structure": {"cell": {"a": 13.09, "b": 3.481, "c": 8.176, "beta": 105.53}, "sites": [["Mn", "4i", 0.3286, 0, 0.6633], ["Sn", "2a", 0, 0, 0], ["S", "4i", 0.1499, 0, 0.5193], ["S", "4i", 0.1981, 0, 0.1547], ["S", "4i", 0.5156, 0, 0.784]], "relaxed_in": "r²SCAN+rVV10", "starting_structure": "a calculated one from the Alexandria database"}, "values": {"electron_mass_mₑ": 1.7, "electron_masses_by_direction_mₑ": {"along b": 0.73, "normal to the bc plane": 4.1, "along c": 6.9}, "electron_mass_within_layers_mₑ": 1.3, "electron_density_of_states_mass_mₑ": 4.3, "effective_density_of_conduction_states_at_300_K_per_cm3": 2.2e+20, "distance_to_the_next_conduction_band_of_its_spin_eV": 0.06, "hole_mass_mₑ": 1.2, "hole_masses_by_direction_mₑ": {"at 3° from [10−1]": 0.53, "at 24° from [101]": 2.7, "along b": 2.8}, "hole_mass_within_layers_mₑ": 2.7, "hole_density_of_states_mass_mₑ": 2.8, "effective_density_of_valence_states_at_300_K_per_cm3": 1.2e+20, "distance_to_the_next_valence_band_of_its_spin_eV": 0.12}, "ground_state": {"method": "r²SCAN+rVV10", "program": "dft", "energy_above_hull_meV_per_atom": 28, "magnetic_order": "antiferromagnetic"}, "notes_on_the_results": {"notes": ["The magnetic cell is twice as large as the crystal's primitive cell. That folds the bands, so the next band can be the same one, brought from another wavevector.", "The remaining notes are on the crystal's structure and ground state.", "The crystal's relaxation moved far from the starting structure."]}, "run_times": {"this_property": ["r²SCAN+rVV10 single point with band energies, 7 runs (18 atoms, 144 k-points, spin-polarised): from 14 s (bands at 2 k-points) to 77 s (bands at 320 k-points) on 16 vCPUs (AMD EPYC), summing to 4.8 min.", "BoltzTraP2, band interpolation and Boltzmann transport (18 atoms, 20 bands, 752 irreducible k-points): 30 s on 4 vCPUs (Intel Xeon).", "Together these used 80 vCPU-minutes."]}}